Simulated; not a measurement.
{"formula": "AgAu5Si", "space_group": "P4/mmm", "property": "electric field gradients and quadrupole couplings", "method": {"name": "r²SCAN", "program": "dft", "known_error": "In our tests on 74 crystals, 83 quadrupole couplings of various elements lay typically 10% from the measured ones, and within 25% four times in five, though small ones can be far off."}, "notes": ["Spin–orbit coupling is left out, which can move the gradients at and beside Au. In our tests it moved some heavy elements' by next to nothing, and Bi's in Bi₂Se₃ by over half."], "caution": "Some of these results are doubtful; see the notes after them.", "structure": {"cell": {"a": 4.179, "c": 7.059}, "sites": [["Ag", "1a", 0, 0, 0], ["Au", "1c", 0.5, 0.5, 0], ["Au", "4i", 0, 0.5, 0.2924], ["Si", "1b", 0, 0, 0.5]], "relaxed_in": "r²SCAN", "starting_structure": "a calculated one from the Alexandria database"}, "values": {"sites": null}, "ground_state": {"method": "r²SCAN", "program": "dft", "energy_above_hull_meV_per_atom": 25, "magnetic_order": "none"}, "notes_on_the_results": {"notes": ["The gradients are for atoms at rest. Vzz is the tensor's principal value of largest size, in 10²¹ V/m², and η its asymmetry. C_Q is the size of eQVzz/h, for ¹⁹⁷Au, which has spin 3/2 and Q = +547 mb (Stone, IAEA, INDC(NDS)-0833, 2021). A site's number counts its element's sites in the structure's order. None is given as a value, since a gradient at Au didn't settle.", "At Au1, Vzz = −2.50 along c and η = 0, so ¹⁹⁷Au has C_Q = 33.1 MHz and its NQR line at 16.6 MHz. A coarser mesh of k-points changes it by 12%.", "The gradient at Au2 didn't settle, since its Vzz of about +2.12 changes by 0.68 on a coarser mesh of k-points.", "By Löwdin's projections, Au1's d orbitals hold 9.81 electrons, and dxy + dx²−y² − (dxz + dyz)/2 − dz² is +0.01, with z along the axis of Vzz. These counts move charge from anions to cations, so they compare only between sites with like neighbours, and to about 0.03 electron. A positive imbalance makes Vzz more positive, but uneven p orbitals, which aren't counted, often outweigh it.", "Vzz at other sites: Ag +1.33, Si +1.21.", "At another element's site that isn't called unsure, a coarser mesh of k-points may change the gradient by up to a quarter, or by 0.04 × 10²¹ V/m² where it is small.", "The remaining notes are on the crystal's structure and ground state.", "Another structure of this formula, one from OQMD in space group P4/mmm too but with its atoms arranged differently, lies 19 meV per atom below the crystal."]}, "run_times": {"this_property": ["r²SCAN single point with electric field gradients (7 atoms, 3,136 k-points, 800 eV cutoff): 23 s on 16 vCPUs (AMD EPYC).", "r²SCAN single point with electric field gradients (7 atoms, 1,452 k-points, 800 eV cutoff): 29 s on 4 vCPUs (AMD EPYC).", "r²SCAN single point (7 atoms, 720 k-points): 14 s on 4 vCPUs (AMD EPYC).", "Together these used 9.0 vCPU-minutes."]}}